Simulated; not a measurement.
{"formula": "Cd(CH4N2S)2(SCN)2·2H2O", "space_group": "P-1", "property": "point defect", "of": {"defect": "S vacancy", "site_is_one_of": [["S", "2i", 0.2424, 0.6621, 0.0414], ["S", "2i", 0.2591, 0.1133, 0.6981]]}, "method": {"name": "HSE06 supercell at one k-point, with the atoms held where r²SCAN+rVV10 left them after a search in PBEsol, and corrected for its size", "program": "VASP 6.6.1, with our DFT code for the band gap and the permittivities, and pydefect 0.10.1 for the correction", "known_error": "Seven anion vacancies' levels were 0.5 eV from measured ones on average."}, "notes": ["Charges from +2 to −2 were calculated, in a supercell of 116 atoms whose images lie 10.3 Å apart. There, at one mean-value k-point, away from Γ, VASP relaxed ten defect structures with PBEsol, and then, with r²SCAN+rVV10, the best at each charge that the defect held. A relaxation stops, often at its first step in the second functional, once it is predicted to gain under 4 meV more in the first or 8 meV in the second, and that gain is counted. One that runs out of steps may have up to 50 meV left. The size correction (after Kumagai and Oba) uses a static permittivity of 4.7 to 6.5 by axis.", "Only the nearest neighbours are listed, so longer bonds may be left out.", "The remaining notes are on the crystal's structure and ground state.", "The gap in r²SCAN+rVV10 is typically 20 to 30% too narrow, by our tests."], "caution": "Some of these results are doubtful; see the notes after them.", "values": {"host_band_gap_eV": 4.73, "stable_charges": null, "transition_levels": [{"charges": "0/-2", "above_valence_band_eV": null, "below_conduction_band_eV": null}]}, "structure": {"cell": {"a": 5.76, "b": 7.15, "c": 8.66, "alpha": 75.14, "beta": 77.95, "gamma": 89.74}, "sites": [["Cd", "1a", 0, 0, 0], ["C", "2i", 0.0767, 0.2039, 0.5646], ["C", "2i", 0.4949, 0.2272, 0.0258], ["O", "2i", 0.3088, 0.5721, 0.6831], ["N", "2i", 0.1527, 0.8458, 0.4002], ["N", "2i", 0.1701, 0.3281, 0.4224], ["N", "2i", 0.3062, 0.1471, 0.0765], ["H", "2i", 0.0651, 0.3797, 0.3423], ["H", "2i", 0.2255, 0.9452, 0.2947], ["H", "2i", 0.2567, 0.7861, 0.4793], ["H", "2i", 0.2858, 0.593, 0.7922], ["H", "2i", 0.3061, 0.4312, 0.6999], ["H", "2i", 0.3475, 0.3639, 0.39], ["S", "2i", 0.2424, 0.6621, 0.0414], ["S", "2i", 0.2591, 0.1133, 0.6981]], "relaxed_in": "r²SCAN+rVV10", "starting_structure": "a measured one from the Crystallography Open Database"}, "ground_state": {"method": "r²SCAN+rVV10", "program": "our DFT code", "energy_above_hull_meV_per_atom": 88, "magnetic_order": "none"}, "notes_on_the_results": {"notes": ["VASP then ran HSE06 on three of the defect's structures and on the perfect cell, with the atoms held. Those are the states that were stable in r²SCAN or might become so, and the hybrid hasn't tested any other charge. The valence-band top is the perfect cell's highest level, moved by r²SCAN's step from its k-point to the true top, and the gap of 4.7 eV is HSE06's by our DFT code.", "The study in r²SCAN has these doubts. At a charge of −2, but for the move of the conduction-band bottom to HSE06's, electrons are bound hardly more deeply than in the perfect crystal, if at all, and may lie on the host. So that charge isn't counted. Whether a charge more negative than 0 is stable isn't known, since that turns on an energy that this method can't give. The hybrid ran only on its structures, so a level beside a charge of −2 isn't settled here either.", "As the Fermi level rises through the gap, the defect's charge seems to go from 0 to −2. (0/−2) isn't settled, and came out 4.14 eV above the valence-band top and 0.59 eV below the conduction-band bottom. It takes more than one electron at once (negative U), and there the charge −1 lies 0.10 eV higher. No positive state was found to be stable in the gap.", "Counting from the valence-band top, the study from r²SCAN+rVV10's energies, in the same gap, has (0/−2) at 4.02 eV. Not all of that study's levels are settled.", "At a charge of 0, its nearest C (at first 1.63 Å away) moves about 0.25 Å inwards. At a charge of −2, one Cd atom nearby moves 1.6 Å towards the site, and then has 4 N at 2.90 to 3.62 Å, 5 H at 2.92 to 3.20 Å, 1 C at 2.97 Å, 3 S at 3.31 to 3.76 Å and 2 O at 3.45 to 3.67 Å.", "At a charge of −2, HSE06 leaves a force of 0.7 eV/Å, net of any in the perfect cell, on an atom, so that state might gain up to some tenths of an eV by relaxing.", "It didn't settle on every site, so a lower one may have been missed.", "HSE06 often makes so wide a gap too narrow, by a few tenths of an eV or, in the widest, by over 2 eV, so levels may lie further from one edge or both than is given, and one just inside the true gap may be missed.", "The remaining notes are on the crystal's structure and ground state.", "Its volume ends 5% smaller than in the measured structure from which it began. The calculation leaves out thermal and zero-point expansion."]}, "run_times": {"this_property": ["Our DFT code, r²SCAN single point, 2 runs (29 atoms): 7 s (36 k-points) and 13 s (128 k-points) on 16 vCPUs (AMD EPYC).", "Our DFT code, r²SCAN single point with band energies, 4 runs (29 atoms, 36 k-points): from 8 s (bands at 45 k-points) to 11 s (bands at 71 k-points) on 16 vCPUs (AMD EPYC), summing to 38 s.", "Our DFT code, HSE06 single point with band energies (29 atoms, 18 k-points, bands at 5 k-points): 1.9 min on 16 vCPUs (AMD EPYC).", "Our DFT code, r²SCAN single point with band energies (29 atoms, 60 k-points, bands at 4 k-points): 8 s on 16 vCPUs (AMD EPYC).", "Our DFT code, r²SCAN DFPT Γ-point phonons, permittivity and Born charges with their ground state (29 atoms, 36 k-points, further k-points of its own for the field's response): 68 s on 16 vCPUs (AMD EPYC).", "pydefect, finite-size charge corrections, 11 runs: 2 to 3 s each on 4 vCPUs, summing to 25 s.", "Its runs, timed or not, include those on the perfect crystal, and the semilocal search for the defect's structures."]}}